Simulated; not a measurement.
{"formula": "V3MnRu2", "space_group": "P4/mmm", "property": "magnetic ordering temperature, exchange couplings and magnons", "method": {"name": "r²SCAN linear response, with a classical Monte Carlo", "program": "The DFT code and UppASD 6.0.2"}, "notes": ["The spins are turned slightly, with all the electrons free to relax, and the energy is mapped on E = −Σ J e·e over pairs of unit vectors, so a positive J favours parallel spins.", "The Curie–Weiss temperature is much rougher than an ordering temperature, and can have the wrong sign where couplings compete.", "A coupling's neighbours are the number of such pairs that an atom of its first site has, on average.", "An element's sites are numbered as they come in the structure.", "The remaining notes are on the crystal's structure and ground state.", "r²SCAN can give a metal moments that are too large, or that the real one lacks, and can choose the wrong order."], "caution": "Some of these results are doubtful; see the notes after them.", "values": {"curie_temperature_K": null, "mean_field_temperature_K": null, "curie_weiss_temperature_K": -2530, "model_keeps_the_order": true, "magnon_bandwidth_meV": 817, "spin_wave_stiffness_meV_Å2": 7270, "exchange_stiffness_pJ_per_m": 35, "mean_spins_with_what_they_induce_μB": {"V1": 0.64, "V2": 1.23, "Mn": 2.15}, "chief_couplings": [{"pair": "V2–Mn", "distance_Å": 2.56, "neighbours": 4, "spins": "opposed", "J_meV": -99.3}, {"pair": "V2–Mn", "distance_Å": 4.94, "neighbours": 8, "spins": "opposed", "J_meV": -6.0}, {"pair": "V2–V2", "distance_Å": 2.89, "neighbours": 1, "spins": "parallel", "J_meV": -28.8}, {"pair": "V2–V2", "distance_Å": 2.99, "neighbours": 4, "spins": "parallel", "J_meV": -2.0}, {"pair": "V1–V1", "distance_Å": 2.99, "neighbours": 4, "spins": "parallel", "J_meV": 12.5}, {"pair": "Mn–Mn", "distance_Å": 2.99, "neighbours": 4, "spins": "parallel", "J_meV": -18.6}, {"pair": "Mn–Mn", "distance_Å": 4.22, "neighbours": 4, "spins": "parallel", "J_meV": -19.7}, {"pair": "V1–V2", "distance_Å": 3.03, "neighbours": 2, "spins": "parallel", "J_meV": 10.1}, {"pair": "V1–V2", "distance_Å": 5.2, "neighbours": 8, "spins": "parallel", "J_meV": 6.9}]}, "structure": {"cell": {"a": 2.986, "c": 8.942}, "sites": [["V", "1a", 0, 0, 0], ["V", "2g", 0, 0, 0.3385], ["Mn", "1d", 0.5, 0.5, 0.5], ["Ru", "2h", 0.5, 0.5, 0.1674]], "relaxed_in": "r²SCAN", "starting_structure": "a calculated one from the Alexandria database"}, "ground_state": {"method": "r²SCAN", "program": "dft", "energy_above_hull_meV_per_atom": 48, "magnetic_order": "ferrimagnetic"}, "notes_on_the_results": {"notes": ["In this calculation it is a metal. The moment on Ru (0.20 μB) counts as induced, and not as a spin. Induced moments are by Hirshfeld's partitioning.", "All of one atom's couplings add up to: V1 +108, V2 +436, Mn +735 meV. In such a sum each counts as positive where it favours this order. The model fades them out between 12 and 24 Å, and each sum is of the faded ones, though the chief couplings are given whole. In the model, parallel spins lie 437 meV per spin above this order, with the structure held.", "In the model this order is stable against every small turn, so no spiral, canting or other order lies lower.", "In a classical Monte Carlo (UppASD) it orders at 1440 K, against 2080 K in mean field. In a ferrimagnet the Curie–Weiss temperature describes only the susceptibility far above the transition, and says little about the transition itself. But the spins that order there have next to no net moment, which lies on others that would order lower, so that is no Curie temperature.", "The magnons are from linear spin-wave theory without anisotropy. The higher magnons would be broadened by the electrons' spin flips.", "The response is on a k-mesh of 1,152 points, with a smearing of 0.1 eV.", "A metal's distant couplings converge slowly. In our test on 142 metals of up to 16 atoms, by the force theorem, a k-mesh 1.5 times as fine, with the couplings faded out by 36 Å, changed the mean-field temperature by a median 1%. It changed those stiffnesses and magnon speeds that we would give as values by a median 3%, and one in ten by over 14%, and it reversed the order's stability against small turns in 9 of the metals."]}, "run_times": {"this_property": ["r²SCAN single point (6 atoms, 243 k-points, spin-polarised, light settings): 7 s on 4 vCPUs (AMD EPYC).", "r²SCAN single point with exchange couplings (6 atoms, 1,152 k-points, spin-polarised): 10 min on 8 vCPUs (Intel Xeon).", "UppASD, classical Heisenberg Monte Carlo temperature scan with the model's ground state and spin waves (4 spins and 5,746 couplings per cell, supercells of some thousands of spins): 12 min on 4 vCPUs (AMD EPYC).", "Together these used 2.2 vCPU-hours."]}}